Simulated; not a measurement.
{"formula": "InGaWO6", "space_group": "P-31c", "property": "elastic stiffness", "method": {"name": "r²SCAN, from the stresses under strains of about 1% with the atoms relaxed, at 0 K", "program": "dft", "known_error": "In our tests of r²SCAN on semiconductors and insulators without moments, the bulk modulus was typically 6% from the measured one (167 crystals), and the shear modulus 4%, mostly too high (57)."}, "notes": ["The constants are the independent ones, in Voigt's notation, with x along a and y in the plane of a and b.", "The first three moduli are a polycrystal's, as Hill's means of Reuss's and Voigt's bounds, and they give the sound speeds and the Debye temperature. The hydrostatic bulk modulus is a single crystal's, in the limit of zero pressure. The minimum conductivity is Cahill's estimate of what vibrations alone would carry in the same solid fully disordered, at high temperature, and isn't the crystal's.", "An elastically stable crystal can still have unstable vibrations.", "The values leave out spin–orbit coupling.", "The remaining notes are on the crystal's structure and ground state.", "In a wide-gap oxide of Ti, V, Nb, Ta, Mo or W, the gap in r²SCAN is typically 0 to 15% below the measured edge of absorption, by our tests."], "values": {"bulk_modulus_GPa": 182, "shear_modulus_GPa": 77.6, "young_modulus_GPa": 204, "poisson_ratio": 0.31, "elastically_stable": true, "elastic_constants_GPa": {"C11": 333, "C12": 157, "C13": 120, "C33": 223, "C44": 70.5, "C15": 6.7}, "density_g_per_cm3": 7.54, "hydrostatic_bulk_modulus_GPa": 176, "bulk_modulus_bounds_GPa": [176, 187], "shear_modulus_bounds_GPa": [76.5, 78.7], "universal_anisotropy_index": 0.2, "bulk_over_shear_modulus": 2.34, "young_moduli_along_x_y_z_GPa": [236, 236, 164], "linear_compressibilities_along_x_y_z_per_TPa": [1.28, 1.28, 3.11], "longitudinal_sound_speed_km_per_s": 6.15, "transverse_sound_speed_km_per_s": 3.21, "mean_sound_speed_km_per_s": 3.59, "debye_temperature_K": 475, "minimum_lattice_thermal_conductivity_W_per_m_K": 1.4}, "structure": {"cell": {"a": 5.064, "c": 9.211}, "sites": [["In", "2b", 0, 0, 0], ["Ga", "2c", "1/3", "2/3", 0.25], ["W", "2d", "2/3", "1/3", 0.25], ["O", "12i", 0.0084, 0.3593, 0.6356]], "relaxed_in": "r²SCAN", "starting_structure": "a calculated one from the Alexandria database"}, "ground_state": {"method": "r²SCAN", "program": "dft", "energy_above_hull_meV_per_atom": 42, "magnetic_order": "none"}, "run_times": {"this_property": ["r²SCAN relaxation in a fixed cell for the elastic constants, 5 runs (18 atoms, 144 k-points): from 8 s (1 step) to 22 s (6 steps) on 16 vCPUs (AMD EPYC), summing to 84 s."]}}